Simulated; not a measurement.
{"formula": "BaAg2(CO3)2", "space_group": "P-3", "property": "phonon spectrum", "method": {"name": "harmonic phonons by finite displacements in r²SCAN+rVV10", "program": "Our DFT code for the forces and phonopy 4.13 for the interpolation, with our own scripts for the force constants and sums", "known_error": "In our tests of r²SCAN, 11 of 136 crystals with a measured structure had an imaginary mode, and in 7 crystals whose lowest mode was at 20i to 73i cm⁻¹, VASP's lay within 9 cm⁻¹ of it."}, "notes": ["The force constants are from frozen waves at 4 distinct wavevectors, on a superlattice that is at least 11 Å across.", "The LO–TO splitting is from Born charges and ε∞ found by perturbation theory in our DFT code with r²SCAN.", "The optical frequencies at Γ are without the shift of the longitudinal modes.", "The zone's boundary is listed only where a wave doubles the cell.", "The dispersion's lines are in the reciprocal axes of the conventional cell, and run from Γ up to the wave that doubles the primitive cell. A point with * is interpolated, which is least sure for the lowest branches, and can make a real mode imaginary. At ζ = 0 the longitudinal modes have their shift for that direction.", "A negative frequency is an imaginary one.", "The remaining notes are on the crystal's structure and ground state.", "r²SCAN+rVV10 puts Cu's and Ag's filled d levels too high, so such a compound's gap is typically 0.8 to 1.5 eV too narrow, and can close."], "caution": "Some of these results are doubtful; see the notes after them.", "values": {"has_imaginary_modes": true, "most_imaginary_frequency_cm-1": -34, "most_imaginary_at": "Γ", "highest_frequency_cm-1": 1490, "optical_frequencies_at_gamma_cm-1": [-34, -34, 46, 46, 64, 86, 118, 118, 128, 128, 137, 167, 213, 213, 218, 218, 267, 287, 706, 706, 707, 707, 794, 795, 1085, 1087, 1381, 1381, 1398, 1398], "highest_longitudinal_frequency_at_gamma_cm-1": 1490, "frequencies_at_zone_boundary_cm-1": {"M": [-27, 24, 27, 35, 47, 64, 68, 72, 89, 101, 124, 128, 141, 159, 172, 232, 234, 248, 257, 262, 276, 701, 702, 702, 705, 794, 794, 1085, 1085, 1397, 1403, 1438, 1472], "A": [-27, -27, 34, 34, 52, 52, 61, 64, 70, 114, 114, 124, 124, 166, 176, 214, 214, 215, 215, 281, 290, 706, 706, 707, 707, 801, 807, 1085, 1087, 1385, 1385, 1394, 1394], "L": [14, 19, 39, 41, 49, 51, 56, 66, 96, 116, 124, 139, 141, 152, 163, 233, 233, 241, 262, 263, 273, 701, 702, 702, 705, 800, 800, 1084, 1085, 1399, 1412, 1432, 1448]}, "dispersion_cm-1": {"(ζ, 0, 0)": {"ζ = 0": [-34, -19, 0, 0, 0, 46, 46, 64, 86, 118, 120, 128, 128, 137, 167, 213, 218, 218, 267, 281, 287, 706, 707, 707, 707, 794, 795, 1085, 1087, 1381, 1398, 1398, 1490], "ζ = 1/4*": [-27, 10, 24, 37, 43, 60, 65, 69, 84, 108, 118, 136, 136, 141, 170, 220, 225, 233, 263, 271, 282, 703, 703, 705, 708, 794, 795, 1084, 1086, 1389, 1401, 1417, 1483], "ζ = 1/2": [-27, 24, 27, 35, 47, 64, 68, 72, 89, 101, 124, 128, 141, 159, 172, 232, 234, 248, 257, 262, 276, 701, 702, 702, 705, 794, 794, 1085, 1085, 1397, 1403, 1438, 1472]}, "(ζ, ζ, 0)": {"ζ = 0": [-34, -19, 0, 0, 0, 46, 46, 64, 86, 118, 120, 128, 128, 137, 167, 213, 218, 218, 267, 281, 287, 706, 707, 707, 707, 794, 795, 1085, 1087, 1381, 1398, 1398, 1490], "ζ = 1/3*": [-10, -10, 24, 49, 56, 58, 58, 78, 78, 115, 115, 127, 162, 162, 162, 232, 232, 248, 262, 262, 272, 697, 701, 704, 704, 795, 795, 1085, 1085, 1396, 1432, 1432, 1457], "ζ = 1/2": [-27, 24, 27, 35, 47, 64, 68, 72, 89, 101, 124, 128, 141, 159, 172, 232, 234, 248, 257, 262, 276, 701, 702, 702, 705, 794, 794, 1085, 1085, 1397, 1403, 1438, 1472]}, "(0, 0, ζ)": {"ζ = 0": [-34, -34, 0, 0, 0, 46, 46, 64, 88, 118, 118, 128, 128, 167, 176, 213, 213, 218, 218, 285, 287, 706, 706, 707, 707, 795, 809, 1086, 1087, 1381, 1381, 1398, 1398], "ζ = 1/4*": [-24, -24, 10, 10, 36, 49, 49, 65, 83, 117, 117, 126, 126, 167, 176, 214, 214, 217, 217, 283, 289, 706, 706, 707, 707, 798, 808, 1085, 1087, 1383, 1383, 1396, 1396], "ζ = 1/2": [-27, -27, 34, 34, 52, 52, 61, 64, 70, 114, 114, 124, 124, 166, 176, 214, 214, 215, 215, 281, 290, 706, 706, 707, 707, 801, 807, 1085, 1087, 1385, 1385, 1394, 1394]}}, "density_of_states": {"bin_width_cm-1": 100, "percent_of_modes": [25, 18, 18, 0, 0, 0, 1, 16, 1, 0, 6, 0, 0, 3, 9], "percent_imaginary": 2.7}, "mean_frequency_cm-1": null, "zero_point_energy_meV_per_atom": null, "vibrational_entropy_J_per_K_mol_atoms": null, "isochoric_heat_capacity_J_per_K_mol_atoms": null}, "structure": {"cell": {"a": 5.559, "c": 6.161}, "sites": [["Ag", "2d", "1/3", "2/3", 0.2919], ["Ba", "1a", 0, 0, 0], ["C", "2d", "1/3", "2/3", 0.7444], ["O", "6g", 0.1117, 0.4261, 0.7451]], "relaxed_in": "r²SCAN+rVV10", "starting_structure": "a calculated one from the Alexandria database"}, "ground_state": {"method": "r²SCAN+rVV10", "program": "our DFT code", "energy_above_hull_meV_per_atom": 121, "magnetic_order": "none"}, "notes_on_the_results": {"notes": ["There are imaginary modes at 3 of the 4 wavevectors that were calculated. The lowest calculated mode is 34i cm⁻¹ at Γ. It has 68% of its kinetic energy on O and 26% on Ba. O moves furthest. So the crystal would distort at 0 K, unless zero-point motion prevents it. Heat can make such a structure stable, which harmonic phonons can't show.", "The sums over the modes don't count as values, since they need every mode to be real. With every imaginary mode, which is 2.7% of all, taken as a real one of the same size, the sums over the zone give a mean frequency of 455 cm⁻¹, a zero-point energy of 84.6 meV per atom, and at 298 K an entropy of 29.2 and a heat capacity of 17.3 J/(K·mol of atoms). The lowest gap in the spectrum runs from 176 to 212 cm⁻¹."]}, "run_times": {"this_property": ["Our DFT code, r²SCAN+rVV10 single point (11 atoms, 144 k-points): 16 s on 4 vCPUs (Intel Xeon).", "Our DFT code, r²SCAN+rVV10 single point, 54 runs: from 6 s (11 atoms, 144 k-points) to 31 s (22 atoms, 72 k-points) on 16 vCPUs (Intel Xeon), summing to 15 min.", "Our DFT code, r²SCAN DFPT permittivity and Born charges with their ground state (11 atoms, 4×4×4 k-mesh, further k-points of its own for the field's response): 14 s on 16 vCPUs (Intel Xeon).", "phonopy, phonon spectrum and thermal properties from given force constants (11 atoms): 4 s on 4 vCPUs (AMD EPYC).", "phonopy, phonon density of states from given force constants (11 atoms): 3 s on 4 vCPUs (AMD EPYC).", "phonopy, phonon dispersion from given force constants (11 atoms): 1 s on 4 vCPUs (AMD EPYC).", "Together these used 4.1 vCPU-hours."]}}